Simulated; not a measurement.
{"film": "silicon-rich hydrogenated amorphous silicon nitride (SiN:H) with 13% H", "guest": "Sb", "method": "Plane-wave PAW DFT in our DFT code, at Γ, in fixed periodic cells with one added atom of the guest. Many starts were proposed by a learned potential, and r²SCAN found every structure here, with a cutoff of 330 eV, coarse grids and a held total spin. Energies are single points at those structures, with a free spin and the program's search for lower electronic states, in r²SCAN, r²SCAN+rVV10 and PBEsol at 570 eV, and in HSE06 and DD-PBE0 at 510 eV. (The cutoffs are smooth, and the program's warnings quote their upper ends, 10% higher.) Another method may prefer another site, spin or path than r²SCAN's. DD-PBE0 is PBE0 with 1/ε∞ of exact exchange, here 0.25. A full shell with a wide gap was tested for a magnetic state only in r²SCAN. There is no spin–orbit coupling, and no thermal or zero-point term. A cell's highest filled and lowest empty Kohn–Sham levels are given where they lie at the guest, shifted for its images, which can put them outside the gap.", "cells": "The film is modelled by 5 periodic cells, with no surface, which were chosen from 12 for a low energy and a wide gap. Each was built from chosen groups, with no dangling bond, by Wooten, Winer and Weaire's bond switching on our own rough springs, at a chosen 2.6 g/cm³, so its chemistry is assumed, and a deposited film has more defects. The learned potential PET-MAD-S 1.6 then relaxed each, with or without a brief anneal, and kept whichever of 50 or more local disturbances lowered it, and r²SCAN+rVV10 relaxed it to zero stress. This record uses 2 of them.", "check_against_measurements": "We found no measured energy of solution or charge level to check these against. Ten ions' bonds in silica, two silicate glasses and As₂Se₃ were a mean of 3.7% from those in X-ray absorption, and mostly too long, which missed our mark of 3%. The measured ions have compensating charges nearby, which these lack, and six are in a glass of another composition.", "known_errors": "Cells scatter by a median 0.14 eV, and in 10 trials another seed's first search moved the stablest energy by a mean of 0.15 eV (each about 6% of a typical one), and at worst by 0.65 eV. In cells four times as large, 9 energies at charge +1 moved by a mean of 0.02 eV (about 1%), 16 at +2 by 0.10 eV (2%), and 10 at higher charges by 0.25 eV (5%), and at worst by 0.53 eV. About a tenth of charged sites have a potential that is centred away from the guest, and can be further off. VASP's r²SCAN, at the same structures, differed from 21 energies of solution by a mean of 0.04 eV (1.5%). A search twice as hard found a site over 0.1 eV lower for 16 of 81 charges, and ended that much higher for 3. Real films have rarer and deeper sites, and other defects, than a few small cells do, and their density may differ.", "film_alone": {"atoms_in_a_cell": {"Si": 52, "N": 56, "H": 16}, "density_g_per_cm3": 2.63, "r²SCAN_permittivity_at_Γ_as_a_median_of_three_cells": {"static": 7.06, "optical": 4.07}, "gap_at_Γ_eV": {"r²SCAN": 2.62, "r²SCAN+rVV10": 2.59, "PBEsol": 2.21, "HSE06": 3.29, "DD-PBE0": 4.03}, "flaws_summed_over_these_cells": {"Si with 3 bonds": 2}}, "definitions": "An energy of solution is that of moving one atom from its own crystal (rhombohedral Sb, relaxed in each semilocal method on a dense mesh), or from the vacuum, to the lowest site found in a cell. Any electrons go to or from the middle of that method's gap. A real contact sets another Fermi level, and each eV higher adds the charge × 1 eV, so a negative energy needn't mean that the metal dissolves. A charge is the whole cell's, and needn't be the guest's oxidation state. Its images are corrected by Kumagai and Oba's scheme. Charges from −1 to +4 were tried. A learned potential relaxed over 100 starts in a cell, in its voids and its bonds, and at each charge r²SCAN relaxed the lowest few and some others. In cell 2 r²SCAN also started from low sites found there for Sn. The guest replaces no atom, so a slow reaction with the film could end lower. A charge has values only if r²SCAN leaves no loose electron, hole or spin in the film in at least half of the cells, though the film's own bonds may take up or give a pair of electrons. A level under 0 or over the gap lies in a band. Two of the film's atoms count as bonded up to 0.33 Å over their covalent radii's sum, unless both are Si, Ge, B or P and they share two or more N, O or C neighbours. A bond is listed as broken or made only if their distance also changes by over 0.5 Å, and a metal's contacts with metals, Si or Ge aren't listed.", "stablest_charge_at_mid-gap": {"r²SCAN": "+1", "r²SCAN+rVV10": "+1", "PBEsol": "+1", "HSE06": "+1", "DD-PBE0": "+1"}, "its_mean_energy_of_solution_eV": {"from_its_crystal": {"r²SCAN": 1.83, "r²SCAN+rVV10": 1.6, "PBEsol": 1.71}, "from_the_free_atom": {"r²SCAN": -0.71, "r²SCAN+rVV10": -1.19, "PBEsol": -1.39, "HSE06": -0.58, "DD-PBE0": -0.6}}, "references'_moments_μB": {"the_free_atom": 3.0}, "mean_charge_levels_over_the_valence_edge_eV": {"r²SCAN": {"+4/+3": -1.08, "+3/+1": -0.7, "+1/−1": 1.39}, "r²SCAN+rVV10": {"+4/+3": -1.06, "+3/+1": -0.69, "+1/−1": 1.38}, "PBEsol": {"+4/+3": -1.19, "+3/+1": -0.61, "+1/−1": 1.17}, "HSE06": {"+4/+3": -0.79, "+3/+1": -0.23, "+1/−1": 1.82}, "DD-PBE0": {"+4/+3": -0.43, "+3/+1": 0.13, "+1/−1": 2.19}}, "methods_agree_on": {"the_stablest_charge": true, "the_sign_from_its_crystal": true, "the_sign_from_the_free_atom": true}, "by_charge": {"−1": {"mean_from_its_crystal_eV": {"r²SCAN": 2.01, "r²SCAN+rVV10": 1.77, "PBEsol": 1.84}, "mean_from_the_free_atom_eV": {"r²SCAN": -0.53, "r²SCAN+rVV10": -1.02, "PBEsol": -1.26, "HSE06": -0.23, "DD-PBE0": -0.25}, "r²SCAN_lowest_sites": {"cell 1": {"from_its_crystal_eV": 1.77, "the_same_in_VASP_6.6.1_eV": 1.77, "charge_correction_in_that_eV": 0.24, "film's_bonds_changed": {"broken": {"Si–H": 1}}, "neighbours_Å": "H 1.72, Si 2.55, Si 2.82", "cell's_moment_μB": 0, "highest_filled_level": {"over_the_film's_valence_edge_eV": 0.78, "share_on_the_guest": 0.4}, "atoms_within_3.6_Å_of_the_guest_xyz": "H -0.95 -0.86 1.14; Si -0.04 1.96 1.62; Si 2.61 -0.56 0.91; H -2.84 -0.65 -0.13; H 0.94 2.02 -2.12; N 3.00 0.78 -0.32; H -2.93 0.76 1.05; N 1.77 -0.78 2.58; N 1.53 2.70 1.37"}, "cell 2": {"from_its_crystal_eV": 2.24, "charge_correction_in_that_eV": 0.22, "film's_bonds_changed": {"broken": {"Si–H": 2}, "made": {"Si–H": 1}}, "neighbours_Å": "H 1.69, Si 2.56, Si 2.57", "cell's_moment_μB": 0, "highest_filled_level": {"over_the_film's_valence_edge_eV": 0.62, "share_on_the_guest": 0.42}, "atoms_within_3.6_Å_of_the_guest_xyz": "H 1.45 -0.55 -0.65; Si 0.82 0.40 2.39; Si -0.36 1.63 -1.96; H -1.28 -2.43 -0.63; H 1.89 -1.76 1.46; N -0.96 0.34 -3.04; H 1.06 -3.08 -0.55; N -3.30 -0.83 0.26; N 0.58 -1.07 3.21; Si -2.67 -2.38 -0.19; N 2.70 2.36 0.18"}}}, "0": {"mean_from_its_crystal_eV": {"r²SCAN": 1.95, "r²SCAN+rVV10": 1.72, "PBEsol": 1.94}, "mean_from_the_free_atom_eV": {"r²SCAN": -0.59, "r²SCAN+rVV10": -1.07, "PBEsol": -1.16, "HSE06": -0.34, "DD-PBE0": -0.36}, "r²SCAN_lowest_sites": {"cell 1": {"from_its_crystal_eV": 1.7, "the_same_in_VASP_6.6.1_eV": 1.7, "film's_bonds_changed": {"broken": {"Si–Si": 1, "Si–H": 1}}, "neighbours_Å": "H 1.72, Si 2.56, Si 2.58", "cell's_moment_μB": 1.0, "atoms_within_3.6_Å_of_the_guest_xyz": "H 0.14 0.95 -1.42; Si 2.49 -0.42 0.48; Si 0.21 2.11 1.48; H -2.74 -0.50 -0.26; H -2.68 0.91 0.88; N 2.09 -0.59 2.28; H 1.17 2.25 -2.22; N 3.29 0.88 -0.43; N -3.08 -1.40 -0.58; N 1.80 2.79 1.22; N -1.27 3.06 1.34; N -1.23 -2.11 -2.63"}, "cell 2": {"from_its_crystal_eV": 2.2, "film's_bonds_changed": {"broken": {"Si–H": 1}}, "neighbours_Å": "H 1.71, Si 2.55", "cell's_moment_μB": 1.0, "guest's_Hirshfeld_moment_μB": 0.64, "highest_filled_level": {"over_the_film's_valence_edge_eV": 0.64, "share_on_the_guest": 0.44}, "lowest_empty_level": {"over_the_film's_valence_edge_eV": 1.95, "share_on_the_guest": 0.42}, "atoms_within_3.6_Å_of_the_guest_xyz": "H 1.20 0.56 1.08; H 0.03 -1.78 1.59; Si 1.62 -0.28 -1.94; H 0.72 2.57 0.72; H -1.76 0.91 2.30; H 2.98 -0.67 0.33; H -1.74 2.17 -1.32; N -1.00 1.08 2.94; N -0.04 3.08 1.17; H 0.22 -3.36 -0.12; H -2.37 -1.77 1.69; N 1.39 -2.03 -2.36; N -1.09 2.95 -1.35; N 1.21 1.01 -3.06; N -0.89 -0.62 -3.34"}}}, "+1": {"mean_from_its_crystal_eV": {"r²SCAN": 1.83, "r²SCAN+rVV10": 1.6, "PBEsol": 1.71}, "mean_from_the_free_atom_eV": {"r²SCAN": -0.71, "r²SCAN+rVV10": -1.19, "PBEsol": -1.39, "HSE06": -0.58, "DD-PBE0": -0.6}, "r²SCAN_lowest_sites": {"cell 1": {"from_its_crystal_eV": 1.22, "the_same_in_VASP_6.6.1_eV": 1.23, "charge_correction_in_that_eV": 0.15, "film's_bonds_changed": {"broken": {"Si–Si": 1, "Si–H": 1}}, "neighbours_Å": "H 1.71, Si 2.56, Si 2.60", "cell's_moment_μB": 0, "atoms_within_3.6_Å_of_the_guest_xyz": "H -0.68 -0.94 1.25; Si 2.39 -0.60 0.68; Si 0.21 1.94 1.71; H -2.79 -0.66 -0.02; H -2.63 0.72 1.12; H 1.19 1.97 -2.02; N 3.29 0.68 -0.16; N 2.23 -0.77 2.50; N -3.07 -1.58 -0.33; N 1.81 2.60 1.48; N -1.27 2.89 1.59; N -1.23 -2.32 -2.40"}, "cell 2": {"from_its_crystal_eV": 2.45, "charge_correction_in_that_eV": 0.21, "film's_bonds_changed": {"broken": {"Si–H": 1}}, "neighbours_Å": "H 1.72, N 2.28, Si 2.68", "cell's_moment_μB": 0, "atoms_within_3.6_Å_of_the_guest_xyz": "H 1.45 0.87 0.32; N -0.79 1.30 1.70; H 1.41 0.32 -1.86; H -2.12 -1.49 0.52; H -1.75 1.45 1.37; Si 1.10 -1.85 1.59; H 1.03 2.86 -0.45; H 3.18 -0.36 -0.76; N 0.22 3.30 -0.03; H 0.50 -3.07 -1.30; Si -0.04 2.97 1.60; N 2.75 -1.27 1.64; Si -0.89 0.58 3.32"}}}, "+3": {"mean_from_its_crystal_eV": {"r²SCAN": 5.84, "r²SCAN+rVV10": 5.58, "PBEsol": 5.15}, "mean_from_the_free_atom_eV": {"r²SCAN": 3.3, "r²SCAN+rVV10": 2.79, "PBEsol": 2.05, "HSE06": 3.18, "DD-PBE0": 3.18}, "r²SCAN_lowest_sites": {"cell 1": {"from_its_crystal_eV": 6.39, "the_same_in_VASP_6.6.1_eV": 6.44, "charge_correction_in_that_eV": 1.88, "film's_bonds_changed": {"broken": {"Si–H": 1}, "made": {"N–H": 1}}, "neighbours_Å": "N 2.25, N 2.34, Si 2.67", "cell's_moment_μB": 0, "lowest_empty_level": {"over_the_film's_valence_edge_eV": -0.44, "share_on_the_guest": 0.49}, "atoms_within_3.6_Å_of_the_guest_xyz": "N -1.08 -1.49 -1.30; N 1.38 -1.86 -0.39; Si -0.35 -1.65 2.07; H -1.02 1.71 1.88; Si -0.17 -2.80 -0.48; H -2.88 -0.10 0.62; N 1.29 -1.28 2.47; Si 2.31 -1.90 1.20; Si -0.45 -1.12 -3.01; N -0.40 -3.16 1.17; H -0.16 2.58 -2.21"}, "cell 2": {"from_its_crystal_eV": 5.29, "charge_correction_in_that_eV": 1.28, "film's_bonds_changed": {"broken": {"Si–H": 1, "Si–Si": 1}, "made": {"Si–H": 1, "Si–N": 1}}, "neighbours_Å": "H 1.72, N 2.28, Si 2.68", "cell's_moment_μB": 0, "atoms_within_3.6_Å_of_the_guest_xyz": "H 1.46 0.86 0.32; N -0.78 1.28 1.72; H 1.42 0.22 -1.84; H -2.09 -1.51 0.54; H -1.75 1.43 1.40; Si 1.11 -1.87 1.57; H 1.05 2.83 -0.41; H 3.20 -0.38 -0.76; N 0.27 3.32 0.02; Si -0.03 2.95 1.63; H 0.56 -3.11 -1.32; N 2.76 -1.31 1.62; Si -0.89 0.55 3.33"}}}, "+4": {"mean_from_its_crystal_eV": {"r²SCAN": 8.23, "r²SCAN+rVV10": 7.94, "PBEsol": 7.44}, "mean_from_the_free_atom_eV": {"r²SCAN": 5.69, "r²SCAN+rVV10": 5.15, "PBEsol": 4.34, "HSE06": 5.61, "DD-PBE0": 5.62}, "r²SCAN_lowest_sites": {"cell 1": {"from_its_crystal_eV": 8.49, "the_same_in_VASP_6.6.1_eV": 8.58, "charge_correction_in_that_eV": 2.92, "film's_bonds_changed": {"broken": {"Si–H": 1}, "made": {"Si–N": 1}}, "neighbours_Å": "H 1.70, N 2.28, N 2.29", "cell's_moment_μB": 1.0, "atoms_within_3.6_Å_of_the_guest_xyz": "H 1.25 -0.40 -1.08; N 1.64 0.68 1.44; N -0.03 2.14 -0.81; H -0.34 2.59 0.06; N -0.47 -2.15 -2.29; N -0.40 -3.15 0.31; N 1.80 -2.02 1.79; H -1.60 0.68 2.81; Si 3.23 0.66 0.43; Si 1.73 -0.63 2.85; N 2.88 1.64 -0.98; Si 1.47 2.36 2.06; N -2.69 -2.10 -0.75; Si 1.72 2.93 -0.81"}, "cell 2": {"from_its_crystal_eV": 7.97, "charge_correction_in_that_eV": 3.07, "film's_bonds_changed": {"broken": {"Si–Si": 2}, "made": {"Si–N": 2}}, "neighbours_Å": "N 2.30, Si 2.65", "cell's_moment_μB": 1.0, "guest's_Hirshfeld_moment_μB": 0.6, "atoms_within_3.6_Å_of_the_guest_xyz": "N -1.19 -0.70 -1.84; H 1.75 -1.04 1.20; Si -0.71 -2.37 0.93; H -0.28 1.89 2.13; Si -2.82 -0.19 -1.20; H 2.82 0.80 -0.92; H 1.82 -2.52 -0.51; N 0.63 1.86 2.59; N -0.75 -3.21 -0.60; Si -1.19 -2.44 -2.06; H -0.17 2.98 -1.67; H 0.48 -3.06 1.53; Si -0.90 0.06 -3.44"}}}}, "charges_with_no_value": {"+2": "In r²SCAN a hole lies in the film, or in a new bond between its anions, in most or all of the cells."}, "notes_on_the_results": {"doubts": ["At charge 0 in cell 1, in r²SCAN, r²SCAN+rVV10, PBEsol, HSE06 and DD-PBE0, much of the spin lies in the film, away from the guest.", "At charge +4 in cell 1, in r²SCAN, r²SCAN+rVV10, PBEsol, HSE06 and DD-PBE0, a hole lies in the film, or in a new bond between its anions."]}, "run_times": ["relaxations with a learned potential, and not DFT, 24 runs (125 atoms): 5 to 25 s each on one shared H100.", "relaxations at each charge, in r²SCAN at the searches' cutoff, in our DFT code, 2 runs (125 atoms): 130 to 169 s each on one H100.", "single points in r²SCAN, then r²SCAN+rVV10, then PBEsol, with the search for lower states, in our DFT code, 12 runs (124 to 125 atoms): 68 to 453 s each on 8 vCPUs (AMD EPYC, AMD EPYC 9755, Intel Xeon).", "single points in HSE06, then DD-PBE0, with the search for lower states, in our DFT code, 2 runs (124 atoms): 13 to 14 s each on one H200.", "relaxations of the film with the guest taken out, in r²SCAN at the searches' cutoff, in our DFT code, 2 runs (124 atoms): 566 to 658 s each on 4 vCPUs (AMD EPYC 9755).", "single points in r²SCAN, with the search for lower states, in our DFT code, 2 runs (124 atoms): 111 to 219 s each on 8 vCPUs (AMD EPYC 9755).", "single points in HSE06, then DD-PBE0, with the search for lower states, in our DFT code, 10 runs (125 atoms): 16 to 37 s each on one H100.", "relaxations at each charge, in r²SCAN at the searches' cutoff, in our DFT code, 5 runs (125 atoms): 57 to 333 s each on 4 vCPUs (AMD EPYC 9755).", "the free atom in r²SCAN, in our DFT code (1 atoms): 38 s on 8 vCPUs (AMD EPYC).", "the free atom in r²SCAN+rVV10, in our DFT code (1 atoms): 64 s on 8 vCPUs (AMD EPYC).", "the free atom in PBEsol, in our DFT code (1 atoms): 25 s on 8 vCPUs (AMD EPYC).", "the free atom in HSE06, in our DFT code (1 atoms): 30 s on 8 vCPUs (AMD EPYC).", "the free atom in DD-PBE0, in our DFT code (1 atoms): 47 s on 8 vCPUs (AMD EPYC).", "the guest's own crystal, relaxed in r²SCAN, in our DFT code (2 atoms): 23 s on 8 vCPUs (AMD EPYC).", "the guest's own crystal, relaxed in r²SCAN+rVV10, in our DFT code (2 atoms): 21 s on 8 vCPUs (AMD EPYC).", "the guest's own crystal, relaxed in PBEsol, in our DFT code (2 atoms): 15 s on 8 vCPUs (AMD EPYC)."]}